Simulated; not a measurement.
{"formula": "Li5MnOF5", "space_group": "P-6m2", "property": "magnetic ground state among collinear orders", "method": {"name": "r²SCAN+U (U = 1.7 eV on Mn)", "program": "dft", "known_error": "On oxides and halides with a U in our tests, it told rightly whether a magnet has a net moment or is an antiferromagnet in 158 of 184, missed measured ordered moments by 0.3 μB on average, and gave an order to 10 of 11 that really have none. Its competing phases and elements may have used any of our builds. Put on one zero, their energies agreed within 0.13 meV per atom in nine of ten, but about one magnetic run in fifty ended in another state."}, "notes": ["The moments are spins alone, and a site's is that within a sphere whose radius is about 0.4 of its atom's shortest bond.", "In our tests on five chlorides and bromides, the gap in r²SCAN with a U was up to 1.5 eV too narrow. We have tested no fluoride, whose gap may be several eV too narrow."], "caution": "Some of these results are doubtful; see the notes after them.", "structure": {"cell": {"a": 3.396, "c": 12.382}, "sites": [["Li", "1a", 0, 0, 0], ["Li", "2g", 0, 0, 0.3194], ["Li", "2h", "1/3", "2/3", 0.1573], ["Mn", "1d", "1/3", "2/3", 0.5], ["O", "1b", 0, 0, 0.5], ["F", "1c", "1/3", "2/3", 0], ["F", "2g", 0, 0, 0.1583], ["F", "2h", "1/3", "2/3", 0.3145]], "relaxed_in": "r²SCAN+U (U = 1.7 eV on Mn)", "starting_structure": "a calculated one from the Materials Project"}, "values": {"magnetic_order": "antiferromagnetic", "kind_of_order_is_decided_in_this_method": true, "net_moment_μB_per_formula_unit": 0.0, "site_moments_μB": {"Mn": [3.9, -3.9], "O": [0.04, -0.04]}, "list_of_orders": [{"order": "the ground state's order (spins opposed in 2/3 of the Mn–Mn pairs at 3.42 Å, 1/3 at 5.93 Å and none at 12.32 Å)", "energy_meV_per_magnetic_atom": -119}, {"order": "spins opposed in 2/3 of the Mn–Mn pairs at 3.42 Å, 2/3 at 5.93 Å and all at 12.32 Å", "energy_meV_per_magnetic_atom": -118}, {"order": "spins opposed in 2/3 of the Mn–Mn pairs at 3.42 Å, 2/3 at 5.93 Å and none at 12.32 Å", "energy_meV_per_magnetic_atom": -118}, {"order": "parallel spins", "energy_meV_per_magnetic_atom": 0}]}, "ground_state": {"method": "r²SCAN+U", "program": "dft", "energy_above_hull_meV_per_atom": 65}, "notes_on_the_results": {"notes": ["By their coarse meshes of k-points, the list's energies can be several meV off.", "The crystal's relaxation moved far from the starting structure.", "The crystal's relaxation began in space group P3m1 with 12 atoms in the primitive cell, and ended within 0.03 Å of the higher symmetry of space group P-6m2.", "Spins are opposed in 2/3 of the Mn–Mn pairs at 3.40 Å. The spins form (110) layers 1.7 Å apart, two up and two down.", "This is the lowest state found from eight collinear starts. The list's distances and energies, per Mn, are from rougher runs with fewer k-points, on the structure relaxed from parallel spins. With the two compared states relaxed and with the full k-points, this state lies 131 meV per Mn below parallel spins. The list leaves out further states, from 0.0 up.", "By our own fit to the orders' energies, the Mn–Mn pairs at 3.42 Å favour opposed spins, yet this order has 1/3 of them parallel. So a non-collinear order, which this search leaves out, is likely to be lower.", "In its magnetic order, a distortion strains the crystal by up to 0.4% and shifts atoms by up to 0.09 Å, which is averaged out in the structure that is given."]}}